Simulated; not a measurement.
{"formula": "Mg2Au2Sb", "space_group": "P4/mbm", "property": "relaxed structure and formation energy", "method": {"name": "r²SCAN", "program": "dft", "known_error": "On compounds other than oxides and halides in our tests, it missed measured formation enthalpies by 0.06 eV per atom and volumes by 1.6% on average. Its competing phases and elements may have used any of our builds. Put on one zero, their energies agreed within 0.13 meV per atom in nine of ten, but about one magnetic run in fifty ended in another state."}, "notes": ["A learned potential took the relaxation's first steps, and DFT finished it. No distortion of lower symmetry was looked for, except any that an order of spins or orbitals brings, so the crystal may be unstable against one.", "The values with spin–orbit coupling rest on a further run, with no atom moved. All the others leave it out.", "The hull is built from a list of measured and predicted phases of these elements, in the same method. Most of those were relaxed by a learned potential and then loosely by DFT, which in a few left the potential's cell as it was.", "In our tests the cohesive energies of 22 transition metals missed by 0.4 eV per atom on average, and a compound carries its elements' errors in proportion.", "The states at the Fermi level are averaged over about 0.1 eV.", "The formation energy is relative to hcp Mg, fcc Au and rhombohedral Sb.", "Our list of phases has no other structure of this formula, so none was compared."], "structure": {"cell": {"a": 7.747, "c": 3.292}, "sites": [["Mg", "4g", 0.1602, 0.6602, 0], ["Au", "4h", 0.3667, 0.8667, 0.5], ["Sb", "2b", 0, 0, 0.5]], "relaxed_in": "r²SCAN", "before_relaxation": {"source": "a calculated one from the Alexandria database", "space_group": "P4/mbm", "cell": {"a": 7.865, "c": 3.276}, "sites": [["Mg", "4g", 0.1603, 0.6603, 0], ["Au", "4h", 0.3662, 0.8662, 0.5], ["Sb", "2b", 0, 0, 0.5]]}}, "values": {"formation_energy_eV_per_atom": -0.422, "energy_above_hull_meV_per_atom": 111, "cohesive_energy_eV_per_atom": 2.98, "band_gap_eV": 0.0, "states_at_fermi_level_per_eV_per_atom": 0.32, "unenhanced_sommerfeld_coefficient_mJ_per_K2_per_mol_of_atoms": 0.75, "density_g_per_cm3": 9.49, "volume_Å3_per_atom": 19.75, "magnetic_order": "none", "formation_energy_with_spin_orbit_eV_per_atom": -0.43, "band_gap_with_spin_orbit_eV": 0.0, "states_at_fermi_level_with_spin_orbit_per_eV_per_atom": 0.31, "dimensions_of_bonding": 3, "is_polar": false, "nearest_neighbours_Å": {"Mg–Au": 2.8, "Au–Sb": 3.02}, "neighbours": {"Mg": "6 Au (2 at 2.80 and 4 at 2.81 Å), 2 Mg at 3.29 Å and 4 Sb at 3.34 Å", "Au": "6 Mg (2 at 2.80 and 4 at 2.81 Å), 3 Au (1 at 2.92 and 2 at 3.29 Å) and 2 Sb at 3.02 Å", "Sb": "4 Au at 3.02 Å, 2 Sb at 3.29 Å and 8 Mg at 3.34 Å"}, "lowest_mixture_of_other_formulas": [{"formula": "MgAuSb", "space_group": "F-43m", "share_of_atoms": 0.6, "formation_energy_eV_per_atom": -0.482, "structure_is_by_analogy": true}, {"formula": "MgAu", "space_group": "Pm-3m", "share_of_atoms": 0.4, "formation_energy_eV_per_atom": -0.61, "structure_is_from": "the Materials Project"}], "energy_above_that_mixture_meV_per_atom": 111}, "notes_on_the_results": {"notes": ["No lower state came from starting with parallel spins."]}, "run_times": {"relaxation_and_ground_state": ["The learned potential PET-MAD, first guess at the structure, which DFT may not use (10 atoms): 13 s on 4 vCPUs (AMD EPYC).", "r²SCAN single point, 5 runs (10 atoms): from 8 s (192 k-points, light settings) to 21 s (192 k-points, spin-polarised, light settings) on 4 vCPUs (AMD EPYC), summing to 75 s.", "r²SCAN relaxation (10 atoms, 192 k-points, 5 steps): 15 s on 4 vCPUs (AMD EPYC).", "r²SCAN relaxation (10 atoms, 450 k-points, 5 steps): 12 s on 16 vCPUs (AMD EPYC).", "r²SCAN single point with band energies (10 atoms, 216 k-points, bands at 138 k-points): 11 s on 16 vCPUs (Intel Xeon).", "r²SCAN single point with density of states (10 atoms, 108 k-points, 864-point k-mesh for the density of states): 26 s on 4 vCPUs (AMD EPYC).", "r²SCAN+SOC single point with density of states (10 atoms, 108 k-points, 864-point k-mesh for the density of states): 25 s on 16 vCPUs (AMD EPYC).", "Together these used 21 vCPU-minutes."]}}